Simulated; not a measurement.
{"material": "amorphous Sc₀.₆Zr₀.₄O₁.₇ on monolayer WSe₂", "family": "amorphous insulators on monolayer channels", "design": {"channel": "WSe2", "host": "Sc", "guest": "Zr", "share": 0.4, "nitrogen": 0}, "what": "one periodic stack of amorphous Sc₀.₆Zr₀.₄O₁.₇ and monolayer WSe₂, with two interfaces", "formula": "Sc28W12Zr19H8O84Se24", "method": "A stack is periodic, with one perfect trigonal prismatic sheet of 12 formula units between the two faces of a film of the insulator. The film was melted and quenched alone by the learned potential PET-MAD, with every mass set to 25 u, and four hydrogens on each face, which extra anions balance (two H₂O in an oxide). Restraints kept it within 21 Å, the anions apart, and each hydrogen on an anion near its face. That potential, with D3's dispersion, laid the sheet on the film and set the stack's height. Then r²SCAN+rVV10 relaxed its atoms for up to about eight steps at Γ, and r²SCAN at one other k-point lined up the sheet and the film's middle by the potentials at their atoms. The insulator's edges are medians over 6 cells of the glass alone, which PET-MAD quenched and r²SCAN relaxed. They are from PBE0 with 1/ε∞ of exact exchange, in one snapshot of PET-MAD's zero-point and 300 K vibrations. The sheet is cut from the 2H crystal, as r²SCAN+rVV10 relaxes that. Its edges are the free sheet's in HSE06, each moved as spin–orbit coupling moves r²SCAN's. The code is our DFT code, but for the crystal, the spin–orbit shifts and the glass's ε∞, which are VASP's.", "check_against_measurements": {"summary": "This method failed its check, against 20 barriers for holes by photoemission on MoS₂ and WS₂ of one or more layers. A change of insulator was 1.31 eV off (root mean square), where 0.5 was allowed and predicting no change gives 1.28. The values were 1.0 eV off, and the worst, one each of TiO₂ and ZnO, 2.5 eV. Three changes of channel on silica were 0.95 eV off, against 0.57. Six conduction edges by internal photoemission were from 0.4 eV too low to 1.4 eV too high. These figures are from before hydrogen was tethered to the anions in the melt. The channel's gap, which the barrier for electrons subtracts, is unchecked, as are the density, the permittivity and the bonds.", "properties": {}}, "caveats": ["The barriers rest on the dipoles of the film's faces, which the potential and the assumed amount of hydrogen set, and the standard errors leave that out. The potential feels no long-range field, and nothing keeps a film unpolarised. So a stack's barriers are for the film's middle, between faces whose own can differ by 2 eV. An insulator that is grown on a sheet may meet it quite differently, and its screening of the sheet's gap isn't included.", "A stack has a gap if r²SCAN gives it over 0.3 eV at its one k-point. The others are averaged in, and the mean is unsound if they are the majority.", "By our own rule, a cell is partly crystallised if its cations' strongest Bragg peak is over half a perfect crystal's. Glassy ones have 0.15 to 0.4 of it, and some lie between.", "The hybrid's gaps of these glasses can miss those of real films by about 2 eV either way. Silica's is 9.9 eV against a measured 8.9 (Afanas'ev and Stesmans, 2000).", "The quick quench leaves defects in some films, such as molecules of water, or silicon with under four anions."], "this_stack": {"electron_barrier_ev": 1.513, "hole_barrier_ev": 2.36, "r2scan_gap_at_one_k_point_ev": 2.274}, "mean_of_all_stacks": {"electron_barrier_ev": 1.567, "hole_barrier_ev": 2.307, "percent_with_a_gap": 100.0}, "partly_crystallised": false, "strongest_bragg_peak_of_the_cations": 0.358, "closest_pair_across_without_hydrogen": {"atoms": "Se–O", "angstrom": 2.87}, "hydrogens_on_no_anion": 0, "oxygens_with_two_or_more_hydrogens": 0, "quench_ps": 14.4, "structure_from_learned_potential": {"lattice_angstrom": [[11.424, 0.0, 0.0], [-5.712, 9.894, 0.0], [0.0, 0.0, 23.966]], "sites_fractional": [["W", 0.1489, 0.6393, 0.0638], ["Se", 0.8146, 0.3026, 0.995], ["Se", 0.8156, 0.3038, 0.1341], ["W", 0.3152, 0.9705, 0.0651], ["Se", 0.9816, 0.6367, 0.9942], ["Se", 0.9826, 0.6373, 0.1338], ["W", 0.1487, 0.1354, 0.0656], ["Se", 0.8148, 0.8028, 0.9947], ["Se", 0.8156, 0.8029, 0.1335], ["W", 0.3166, 0.4706, 0.0649], ["Se", 0.9828, 0.1362, 0.9953], ["Se", 0.9801, 0.1349, 0.1332], ["W", 0.4818, 0.8049, 0.0653], ["Se", 0.1498, 0.4706, 0.9951], ["Se", 0.1495, 0.473, 0.1321], ["W", 0.4805, 0.3016, 0.0659], ["Se", 0.1492, 0.9705, 0.9952], ["Se", 0.1477, 0.9687, 0.1347], ["W", 0.649, 0.6383, 0.0652], ["Se", 0.3147, 0.3012, 0.9969], ["Se", 0.3145, 0.3036, 0.135], ["W", 0.8142, 0.9686, 0.0642], ["Se", 0.4834, 0.6397, 0.9967], ["Se", 0.482, 0.6375, 0.1345], ["W", 0.6483, 0.1372, 0.0649], ["Se", 0.3167, 0.8059, 0.9951], ["Se", 0.3144, 0.8037, 0.1344], ["W", 0.8168, 0.4703, 0.0646], ["Se", 0.4816, 0.137, 0.9955], ["Se", 0.4817, 0.136, 0.135], ["W", 0.9822, 0.8031, 0.0642], ["Se", 0.6474, 0.4697, 0.9972], ["Se", 0.6496, 0.4704, 0.1341], ["W", 0.981, 0.3033, 0.0642], ["Se", 0.648, 0.9704, 0.9951], ["Se", 0.6491, 0.9707, 0.1339], ["O", 0.2024, 0.8959, 0.6373], ["Sc", 0.4382, 0.9319, 0.8232], ["O", 0.166, 0.1371, 0.7246], ["O", 0.2449, 0.9167, 0.4206], ["Sc", 0.8955, 0.325, 0.4116], ["O", 0.6411, 0.9494, 0.5703], ["Zr", 0.8577, 0.7105, 0.61], ["Zr", 0.6342, 0.0077, 0.3227], ["O", 0.1998, 0.4116, 0.5274], ["O", 0.6308, 0.0541, 0.8428], ["O", 0.0391, 0.9908, 0.4216], ["O", 0.8032, 0.8421, 0.7696], ["O", 0.7509, 0.3383, 0.6724], ["O", 0.6201, 0.5469, 0.2727], ["Sc", 0.2261, 0.6598, 0.3513], ["Sc", 0.6289, 0.8011, 0.5178], ["Sc", 0.1909, 0.4448, 0.4429], ["O", 0.6843, 0.5603, 0.6536], ["Zr", 0.0928, 0.5519, 0.8156], ["O", 0.3873, 0.4803, 0.8991], ["O", 0.7984, 0.2394, 0.4894], ["O", 0.5909, 0.4406, 0.8655], ["O", 0.4568, 0.9723, 0.6484], ["O", 0.5249, 0.1041, 0.3163], ["Zr", 0.2618, 0.0797, 0.7975], ["Sc", 0.5479, 0.4633, 0.4726], ["Sc", 0.2892, 0.8404, 0.7051], ["Zr", 0.0038, 0.9636, 0.5136], ["O", 0.9292, 0.7809, 0.6883], ["O", 0.2824, 0.3003, 0.2918], ["Sc", 0.5186, 0.7427, 0.4025], ["O", 0.7636, 0.5983, 0.772], ["Zr", 0.905, 0.2982, 0.6739], ["O", 0.7685, 0.1343, 0.3817], ["O", 0.7819, 0.3816, 0.3661], ["O", 0.8556, 0.5347, 0.5806], ["O", 0.0837, 0.4584, 0.3705], ["O", 0.5352, 0.1324, 0.4467], ["O", 0.2794, 0.3859, 0.3869], ["O", 0.8459, 0.7304, 0.3451], ["Zr", 0.6255, 0.0865, 0.5156], ["Sc", 0.3318, 0.2914, 0.6837], ["O", 0.2663, 0.5725, 0.2855], ["O", 0.4109, 0.0344, 0.7525], ["O", 0.1608, 0.9943, 0.3193], ["O", 0.0507, 0.4124, 0.6143], ["Sc", 0.2571, 0.5212, 0.6067], ["Zr", 0.3427, 0.6097, 0.7374], ["O", 0.4365, 0.8155, 0.753], ["Sc", 0.1079, 0.276, 0.7683], ["O", 0.4911, 0.2498, 0.6564], ["Sc", 0.9243, 0.0973, 0.2577], ["O", 0.9601, 0.9312, 0.6042], ["O", 0.5725, 0.1977, 0.5643], ["O", 0.8254, 0.9473, 0.4855], ["O", 0.9056, 0.4033, 0.8551], ["O", 0.5703, 0.8282, 0.2652], ["O", 0.7562, 0.0938, 0.2611], ["Zr", 0.043, 0.8373, 0.3714], ["O", 0.3332, 0.0143, 0.8546], ["O", 0.433, 0.2816, 0.7612], ["O", 0.0373, 0.3047, 0.2427], ["O", 0.7212, 0.1386, 0.7335], ["O", 0.6876, 0.3138, 0.791], ["O", 0.5751, 0.4519, 0.5548], ["O", 0.3868, 0.9661, 0.5255], ["O", 0.7039, 0.8939, 0.6712], ["O", 0.2743, 0.7149, 0.8569], ["O", 0.2241, 0.4721, 0.8074], ["O", 0.0489, 0.9577, 0.8289], ["Zr", 0.705, 0.757, 0.2979], ["Sc", 0.7941, 0.0029, 0.7401], ["O", 0.0291, 0.1482, 0.5507], ["O", 0.9806, 0.6535, 0.8256], ["O", 0.92, 0.1359, 0.803], ["Sc", 0.7802, 0.4877, 0.8309], ["O", 0.5123, 0.6339, 0.3398], ["Zr", 0.6636, 0.3792, 0.6059], ["Zr", 0.0994, 0.9797, 0.6696], ["Sc", 0.5811, 0.243, 0.3774], ["O", 0.7178, 0.739, 0.5742], ["Sc", 0.3285, 0.9766, 0.34], ["O", 0.2495, 0.1422, 0.6227], ["Sc", 0.3629, 0.8511, 0.4554], ["O", 0.9714, 0.7716, 0.53], ["O", 0.1721, 0.6509, 0.7471], ["O", 0.016, 0.473, 0.4853], ["O", 0.5741, 0.4248, 0.3865], ["Sc", 0.8307, 0.0181, 0.6116], ["O", 0.5614, 0.6442, 0.4615], ["Zr", 0.9294, 0.5873, 0.4983], ["O", 0.1583, 0.7747, 0.3267], ["O", 0.2321, 0.2408, 0.8254], ["Zr", 0.979, 0.2975, 0.5363], ["Zr", 0.7977, 0.2172, 0.8155], ["Sc", 0.539, 0.5732, 0.6048], ["Zr", 0.3736, 0.0512, 0.5998], ["Zr", 0.5748, 0.2092, 0.7264], ["O", 0.8276, 0.1923, 0.5949], ["O", 0.4529, 0.6788, 0.5705], ["Zr", 0.4123, 0.4163, 0.825], ["O", 0.2447, 0.406, 0.706], ["Sc", 0.2457, 0.257, 0.5502], ["O", 0.7086, 0.8842, 0.364], ["O", 0.2051, 0.0583, 0.5237], ["Sc", 0.1522, 0.3708, 0.3118], ["Zr", 0.949, 0.783, 0.7776], ["Sc", 0.6637, 0.6722, 0.728], ["O", 0.7468, 0.5024, 0.4676], ["O", 0.5009, 0.6445, 0.6778], ["O", 0.1486, 0.9003, 0.7445], ["O", 0.305, 0.6859, 0.6576], ["O", 0.9786, 0.6647, 0.4191], ["O", 0.4236, 0.8536, 0.362], ["O", 0.3721, 0.2927, 0.4847], ["O", 0.0113, 0.2467, 0.4466], ["O", 0.9351, 0.1318, 0.6832], ["Sc", 0.8859, 0.0527, 0.4088], ["Sc", 0.5122, 0.8224, 0.6371], ["Sc", 0.1967, 0.1642, 0.3555], ["O", 0.3692, 0.1649, 0.3795], ["O", 0.4949, 0.5845, 0.7791], ["O", 0.3036, 0.6565, 0.4316], ["Sc", 0.7827, 0.5474, 0.384], ["O", 0.5552, 0.8965, 0.4654], ["O", 0.014, 0.1559, 0.3348], ["Sc", 0.3466, 0.1071, 0.4632], ["O", 0.3482, 0.4049, 0.6105], ["O", 0.848, 0.8992, 0.2542], ["O", 0.9822, 0.3687, 0.7522], ["Sc", 0.4464, 0.4405, 0.3323], ["H", 0.6462, 0.5136, 0.2408], ["H", 0.3552, 0.6275, 0.2695], ["H", 0.0492, 0.3633, 0.2117], ["H", 0.6041, 0.8739, 0.2298], ["H", 0.2958, 0.4561, 0.9076], ["H", 0.3193, 0.6738, 0.8759], ["H", 0.5816, 0.4505, 0.9051], ["H", 0.0035, 0.0081, 0.837]]}, "structure_after_r2scan": {"lattice_angstrom": [[11.424, 0.0, 0.0], [-5.712, 9.894, 0.0], [0.0, 0.0, 23.966]], "sites_fractional": [["W", 0.1814, 0.6248, 0.0661], ["Se", 0.8477, 0.2896, 0.9964], ["Se", 0.846, 0.2903, 0.1357], ["W", 0.3479, 0.9574, 0.0662], ["Se", 0.0151, 0.624, 0.9958], ["Se", 0.0152, 0.624, 0.1361], ["W", 0.1816, 0.1231, 0.067], ["Se", 0.8477, 0.7897, 0.9961], ["Se", 0.8489, 0.7896, 0.1359], ["W", 0.3489, 0.457, 0.0666], ["Se", 0.0149, 0.1235, 0.9972], ["Se", 0.0129, 0.1222, 0.1361], ["W", 0.5142, 0.79, 0.0666], ["Se", 0.1802, 0.4563, 0.9976], ["Se", 0.1823, 0.4585, 0.1356], ["W", 0.5131, 0.2885, 0.0668], ["Se", 0.1814, 0.9577, 0.9963], ["Se", 0.181, 0.9559, 0.1363], ["W", 0.6818, 0.625, 0.0668], ["Se", 0.3473, 0.2891, 0.9971], ["Se", 0.348, 0.2903, 0.1369], ["W", 0.8474, 0.9553, 0.0662], ["Se", 0.5157, 0.6247, 0.9974], ["Se", 0.5147, 0.6239, 0.1368], ["W", 0.6801, 0.1238, 0.0661], ["Se", 0.3487, 0.7911, 0.9965], ["Se", 0.3475, 0.7906, 0.1362], ["W", 0.8497, 0.4575, 0.0661], ["Se", 0.5139, 0.1237, 0.9961], ["Se", 0.5139, 0.1227, 0.1366], ["W", 0.0147, 0.7901, 0.0659], ["Se", 0.6814, 0.4568, 0.9978], ["Se", 0.6818, 0.4568, 0.1357], ["W", 0.0133, 0.2899, 0.0669], ["Se", 0.6808, 0.9566, 0.9965], ["Se", 0.6813, 0.9573, 0.1352], ["O", 0.1919, 0.899, 0.6367], ["Sc", 0.4294, 0.9354, 0.822], ["O", 0.1585, 0.1441, 0.7238], ["O", 0.2379, 0.921, 0.4193], ["Sc", 0.8884, 0.3286, 0.4115], ["O", 0.6334, 0.9526, 0.5698], ["Zr", 0.8505, 0.7134, 0.6094], ["Zr", 0.6291, 0.012, 0.3218], ["O", 0.192, 0.414, 0.5281], ["O", 0.6225, 0.0575, 0.8408], ["O", 0.0366, 0.9989, 0.4228], ["O", 0.7923, 0.8444, 0.7691], ["O", 0.7415, 0.3424, 0.6718], ["O", 0.6219, 0.5504, 0.2746], ["Sc", 0.2117, 0.6639, 0.3528], ["Sc", 0.62, 0.8035, 0.517], ["Sc", 0.1844, 0.4485, 0.4433], ["O", 0.6757, 0.5638, 0.6528], ["Zr", 0.0815, 0.5534, 0.8136], ["O", 0.3725, 0.4809, 0.8992], ["O", 0.7911, 0.2424, 0.4894], ["O", 0.5825, 0.4471, 0.8663], ["O", 0.4457, 0.9739, 0.6468], ["O", 0.5191, 0.1074, 0.3154], ["Zr", 0.2532, 0.0836, 0.7966], ["Sc", 0.5403, 0.4678, 0.471], ["Sc", 0.2787, 0.8432, 0.7041], ["Zr", 0.9982, 0.968, 0.514], ["O", 0.9192, 0.7845, 0.6879], ["O", 0.2728, 0.3052, 0.2909], ["Sc", 0.5094, 0.746, 0.4011], ["O", 0.7534, 0.6018, 0.7715], ["Zr", 0.8934, 0.2996, 0.6732], ["O", 0.761, 0.1374, 0.3822], ["O", 0.7747, 0.3853, 0.3663], ["O", 0.8456, 0.5368, 0.579], ["O", 0.0754, 0.4603, 0.3708], ["O", 0.5271, 0.1352, 0.4461], ["O", 0.2725, 0.3902, 0.3859], ["O", 0.8399, 0.7392, 0.3472], ["Zr", 0.6174, 0.0897, 0.5154], ["Sc", 0.3248, 0.2968, 0.6827], ["O", 0.2588, 0.5794, 0.2882], ["O", 0.401, 0.0376, 0.7514], ["O", 0.152, 0.001, 0.3196], ["O", 0.0405, 0.4148, 0.6144], ["Sc", 0.2465, 0.5191, 0.6108], ["Zr", 0.3339, 0.6135, 0.7374], ["O", 0.4292, 0.8202, 0.751], ["Sc", 0.0985, 0.2785, 0.7666], ["O", 0.4821, 0.2541, 0.6558], ["Sc", 0.923, 0.0978, 0.2585], ["O", 0.9522, 0.9345, 0.6038], ["O", 0.5621, 0.2006, 0.5633], ["O", 0.8194, 0.9503, 0.4857], ["O", 0.8954, 0.4065, 0.8547], ["O", 0.5657, 0.8343, 0.2651], ["O", 0.7572, 0.1011, 0.2625], ["Zr", 0.0386, 0.8442, 0.3724], ["O", 0.3248, 0.0183, 0.8536], ["O", 0.4246, 0.2862, 0.7607], ["O", 0.0293, 0.3061, 0.2411], ["O", 0.7126, 0.1427, 0.7321], ["O", 0.6788, 0.3181, 0.7903], ["O", 0.5682, 0.4566, 0.5532], ["O", 0.3789, 0.9682, 0.5246], ["O", 0.6941, 0.8951, 0.6707], ["O", 0.266, 0.716, 0.8539], ["O", 0.2145, 0.4737, 0.8052], ["O", 0.0397, 0.9628, 0.827], ["Zr", 0.6997, 0.7608, 0.298], ["Sc", 0.7823, 0.005, 0.7399], ["O", 0.0225, 0.1518, 0.5509], ["O", 0.9708, 0.6562, 0.8239], ["O", 0.9116, 0.1403, 0.8015], ["Sc", 0.7702, 0.4914, 0.8307], ["O", 0.5058, 0.6375, 0.3383], ["Zr", 0.6537, 0.3825, 0.6051], ["Zr", 0.0906, 0.9844, 0.6693], ["Sc", 0.574, 0.246, 0.3766], ["O", 0.7115, 0.7429, 0.5732], ["Sc", 0.3204, 0.9814, 0.3376], ["O", 0.2406, 0.1458, 0.6228], ["Sc", 0.3573, 0.8563, 0.4542], ["O", 0.9663, 0.7761, 0.5296], ["O", 0.1631, 0.6561, 0.746], ["O", 0.0089, 0.4761, 0.4852], ["O", 0.5667, 0.4281, 0.386], ["Sc", 0.822, 0.0198, 0.6113], ["O", 0.5516, 0.6473, 0.4604], ["Zr", 0.9237, 0.5925, 0.4974], ["O", 0.1503, 0.7818, 0.3249], ["O", 0.2229, 0.2449, 0.8246], ["Zr", 0.9717, 0.3007, 0.5362], ["Zr", 0.7895, 0.2219, 0.8145], ["Sc", 0.5317, 0.5779, 0.6036], ["Zr", 0.3632, 0.0542, 0.5983], ["Zr", 0.5658, 0.2133, 0.7257], ["O", 0.8185, 0.1943, 0.5949], ["O", 0.4466, 0.6831, 0.5703], ["Zr", 0.4027, 0.4193, 0.8254], ["O", 0.2318, 0.4125, 0.7016], ["Sc", 0.2394, 0.2615, 0.5495], ["O", 0.7011, 0.8878, 0.3639], ["O", 0.2008, 0.0614, 0.5246], ["Sc", 0.1453, 0.3769, 0.3107], ["Zr", 0.9392, 0.7866, 0.7767], ["Sc", 0.6539, 0.6746, 0.7269], ["O", 0.7413, 0.5116, 0.4662], ["O", 0.4894, 0.6449, 0.6768], ["O", 0.1397, 0.9048, 0.7435], ["O", 0.2954, 0.6892, 0.6569], ["O", 0.9745, 0.6659, 0.4172], ["O", 0.4144, 0.8572, 0.3621], ["O", 0.3637, 0.2959, 0.4833], ["O", 0.0044, 0.25, 0.4468], ["O", 0.9252, 0.1333, 0.6831], ["Sc", 0.8775, 0.0557, 0.4095], ["Sc", 0.5024, 0.8255, 0.6363], ["Sc", 0.1897, 0.1713, 0.3569], ["O", 0.3632, 0.1694, 0.3784], ["O", 0.4845, 0.5856, 0.7782], ["O", 0.295, 0.6601, 0.4316], ["Sc", 0.7758, 0.5521, 0.3828], ["O", 0.5492, 0.9007, 0.4645], ["O", 0.0068, 0.1586, 0.3357], ["Sc", 0.3392, 0.1106, 0.4623], ["O", 0.3435, 0.4069, 0.6096], ["O", 0.8386, 0.8989, 0.2516], ["O", 0.9721, 0.3729, 0.7517], ["Sc", 0.4405, 0.4445, 0.3306], ["H", 0.6533, 0.5171, 0.2445], ["H", 0.346, 0.6354, 0.2708], ["H", 0.9794, 0.345, 0.2248], ["H", 0.6034, 0.8798, 0.23], ["H", 0.2779, 0.4446, 0.9072], ["H", 0.3102, 0.6754, 0.8741], ["H", 0.5738, 0.4576, 0.9058], ["H", 0.995, 0.0137, 0.8357]]}, "definitions": "The barrier for holes is the channel's valence edge less the insulator's, and that for electrons is the insulator's conduction edge less the channel's. By our own rule, the glass's valence edge passes over one filled level for every 20 anions, which in oxides usually puts it 0.2 to 0.7 eV under the highest, and with nitrogen can put it further. Its conduction edge passes over up to as many empty levels that are spread over fewer than ten atoms.", "run_times": ["r²SCAN and HSE06 on the channel in our DFT code, 2 runs (3 to 12 atoms): 24 to 45 s each on 16 vCPUs (AMD EPYC, Intel Xeon).", "melt, quench and vibrations of the glass with PET-MAD, 6 runs (108 atoms): 1,836 to 2,384 s each on 4 vCPUs (AMD EPYC).", "r²SCAN relaxation of the glass in our DFT code, 6 runs (108 atoms): 117 to 609 s each on 16 vCPUs (AMD EPYC, Intel Xeon).", "levels of the glass in our DFT code, once with HSE06 and twice with dielectric-dependent PBE0, 6 runs (108 atoms): 247 to 283 s each on 16 vCPUs (AMD EPYC).", "melt and quench of the film with PET-MAD, 16 runs (139 atoms): 2,027 to 5,339 s each on 4 vCPUs (AMD EPYC).", "relaxation of the sheet on the film with PET-MAD and D3, 16 runs (175 atoms): 503 to 1,194 s each on 4 vCPUs (AMD EPYC).", "r²SCAN+rVV10 relaxation of the stack in our DFT code, 16 runs (175 atoms): 86 to 347 s each on 16 vCPUs (AMD EPYC)."]}